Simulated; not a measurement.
{"formula": "Mg2TiRh4Sn", "space_group": "P4/mmm", "property": "band gap", "method": {"name": "HSE06, without phonons or spin–orbit coupling", "program": "dft", "known_error": "In our tests HSE06 closed several narrow gaps, of up to 0.3 eV, and an optical one of 0.75 eV. A zero can also be false where the real crystal has a lower symmetry."}, "values": {"band_gap_eV": 0.0, "band_gap_with_spin_orbit_eV": null}, "structure": {"cell": {"a": 4.359, "c": 6.314}, "sites": [["Mg", "1a", 0, 0, 0], ["Mg", "1d", 0.5, 0.5, 0.5], ["Ti", "1b", 0, 0, 0.5], ["Rh", "4i", 0, 0.5, 0.2571], ["Sn", "1c", 0.5, 0.5, 0]], "relaxed_in": "r²SCAN", "starting_structure": "a calculated one from the Open Quantum Materials Database"}, "ground_state": {"method": "r²SCAN", "program": "dft", "energy_above_hull_meV_per_atom": 3, "band_gap_eV": 0.0, "band_gap_with_spin_orbit_eV": 0.0, "magnetic_order": "none"}, "notes_on_the_results": {"notes": ["HSE06 with spin–orbit coupling wasn't run, since so plain a metal would have no gap with it either."]}, "run_times": {"this_property": ["HSE06 single point with band energies (8 atoms, 108 k-points, bands at 9 k-points): 93 s on 16 vCPUs (AMD EPYC)."]}}